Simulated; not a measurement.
{"formula": "Cs2HgGeTe4", "space_group": "I-42m", "property": "Bader charges", "method": {"name": "r²SCAN+rVV10, with Bader's analysis of the density", "program": "our DFT code", "known_error": "In our tests on over 100 crystals, our DFT code's and VASP's mean charges of an element differed by 0.01 e in the median, and by about 0.3 e at most, in perchlorates, where our DFT code's match a calculation with all the electrons."}, "notes": ["A Bader charge is not an oxidation state: in a salt it's usually smaller, and in an alloy it also counts how the atoms share the space.", "Our own script averages the atoms' charges, and gives any maximum of the density on a bond between two like atoms of a non-metal or metalloid to those atoms.", "The values leave out spin–orbit coupling.", "The remaining notes are on the crystal's structure and ground state.", "Without spin–orbit coupling, a narrow gap in r²SCAN+rVV10 of a compound of Sb, Te, Hg or Tl can be too wide as well as too narrow.", "With spin–orbit coupling a gap in r²SCAN+rVV10 is usually too narrow, so it needn't be nearer the real one than the gap without."], "values": {"mean_charges_e": {"Cs": 0.75, "Hg": 0.19, "Ge": 0.48, "Te": -0.54}, "mean_basin_volumes_Å3": {"Cs": 35.5, "Hg": 29.1, "Ge": 20.4, "Te": 45.5}}, "structure": {"cell": {"a": 9.025, "c": 7.425}, "sites": [["Cs", "4c", 0, 0.5, 0], ["Hg", "2a", 0, 0, 0], ["Ge", "2b", 0, 0, 0.5], ["Te", "8i", 0.1587, 0.1587, 0.2762]], "relaxed_in": "r²SCAN+rVV10", "starting_structure": "a calculated one, made by putting other elements into a structure from the Materials Project or the Crystallography Open Database and relaxing it with the learned potential PET-OMat"}, "ground_state": {"method": "r²SCAN+rVV10", "program": "our DFT code", "energy_above_hull_meV_per_atom": 1, "magnetic_order": "none"}, "run_times": {"this_property": ["Our DFT code, r²SCAN+rVV10 single point with Bader charges (8 atoms, 5×5×5 k-mesh): 29 s on 4 vCPUs (Intel Xeon)."]}}